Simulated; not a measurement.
{"formula": "Mo3Cr2MnB4", "space_group": "Amm2", "property": "magnetic moments under pressure", "method": {"name": "r²SCAN, from cells of slightly less and more volume with the shape and atoms relaxed, at 0 K", "program": "dft", "known_error": "In our tests of r²SCAN on three strongly magnetic metals, the net moment's fall with pressure was within 12% of the measured one in two of them, but three times too small in YFe₂, and in 29 crystals whose d ln m/d ln V was 1 or more, another meta-GGA found no magnetic order in half, and typically differed by a factor of two in the rest."}, "notes": ["The remaining notes are on the crystal's structure and ground state.", "r²SCAN puts the magnetic metals Cr, Fe and Co too low in energy beside many of their compounds, so one that has been made can seem unstable, most of all where that element is among its competing phases.", "r²SCAN can give a metal moments that are too large, or that the real one lacks, and can choose the wrong order."], "values": {"log_moment_slope_with_log_volume": 4.33, "hydrostatic_bulk_modulus_GPa": 272}, "structure": {"cell": {"a": 3.097, "b": 8.17, "c": 8.089}, "sites": [["Mo", "2a", 0, 0, 0], ["Mo", "4d", 0, 0.1778, 0.3254], ["Cr", "4e", 0.5, 0.2487, 0.5749], ["Mn", "2a", 0, 0, 0.6487], ["B", "2b", 0.5, 0, 0.2115], ["B", "2b", 0.5, 0, 0.4461], ["B", "4e", 0.5, 0.1124, 0.8188]], "relaxed_in": "r²SCAN", "starting_structure": "a calculated one, made by putting other elements into a structure from the Materials Project or the Crystallography Open Database and relaxing it with the learned potential PET-OMat"}, "ground_state": {"method": "r²SCAN", "program": "dft", "energy_above_hull_meV_per_atom": 59, "magnetic_order": "antiferromagnetic"}, "notes_on_the_results": {"notes": ["With 2% less and more volume (steps of 0.02 in ln V), and the shape and atoms relaxed, in the same magnetic order, the pressure changes by +5.73 and −5.14 GPa, which is a bulk modulus of 272 GPa. Each 1% of volume changes a by 0.33%, b by 0.29% and c by 0.38%.", "The integral of the spin density's size, which is 0.44 μB per atom, changes by −6.95% when squeezed and by +10.35% when stretched, so d ln m/d ln V is 4.33."]}, "run_times": {"this_property": ["r²SCAN relaxation in a fixed cell, 6 runs (20 atoms, 450 k-points, spin-polarised): from 39 s (2 steps) to 88 s (5 steps) on 16 vCPUs (AMD EPYC), summing to 6.4 min."]}}